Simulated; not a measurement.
{"formula": "LaInGe2", "space_group": "P4/mmm", "property": "optical response and colour of a metal", "method": {"name": "r²SCAN", "program": "dft", "known_error": "In our tests on 21 metals, its reflectance near 633 nm missed the measured one by 4 percentage points in the median, but by 19 to 28 in copper, TiN and AuAl₂, and in an earlier test by 38 in VN."}, "notes": ["The spectrum is that of independent particles, without local fields or spin–orbit coupling. The free electrons' damping isn't calculated, but taken as 0.1 eV. The transitions between bands are smeared by 0.1 eV, and their lifetimes, which would smooth peaks and dips, are left out.", "A reflectance is a flat surface's at normal incidence, and the colour is that of its mirror reflection in daylight. They and ε are means over polarisations. The film is free-standing and has that mean ε, and the sunlight is AM1.5G. The sphere is far smaller than the wavelength, and a value for a range is a mean over photon energy.", "r²SCAN misplaces the f levels of La, so the transitions from or to them are unreliable.", "The lowest plasmon is taken as the first energy at which ε₁ rises through zero with an ε₂ under 2, or under 5 if that zero is sharp. The strongest peak of energy loss can lie far higher. Over 8 eV ε₁ often grazes zero, so the plasmon can be many eV wide, and another zero could have counted. Its energy hasn't been tested against measurement."], "values": {"unscreened_plasma_energy_of_free_electrons_eV": 7.17, "least_unscreened_plasma_energy_over_polarisations_eV": 6.77, "polarisation_of_plasmon_and_onset": "none, as they are those of the mean ε", "lowest_plasmon_eV": 13.95, "interband_onset_eV": null, "reflectance_percent": {"450 nm": 62, "550 nm": 70, "633 nm": 74, "650 nm": 74}, "permittivity_at_633_nm": {"ε1": -17, "ε2": 17}, "interband_ε2": {"0.5 eV": 77, "0.75 eV": 54, "1 eV": 42, "1.25 eV": 36, "1.5 eV": 25, "2 eV": 16, "3 eV": 12, "5 eV": 6.6}, "plasmonic_quality_−ε1/ε2_at_633_nm": 0.98, "colour_CIELAB": {"L*": 87, "a*": 1, "b*": 6, "C*": 6}, "sunlight_absorbed_by_an_opaque_piece_percent": 25, "daylight_through_a_10_nm_film_percent": 24, "width_of_hyperbolic_range_eV": 0.0, "absorption_of_a_small_sphere_in_water_um2_per_um3": {"400 to 700 nm": 15, "700 to 1350 nm": 2.8}, "mean_interband_ε2_from_800_to_2500_nm": 44}, "structure": {"cell": {"a": 4.693, "c": 4.273}, "sites": [["La", "1a", 0, 0, 0], ["In", "1c", 0.5, 0.5, 0], ["Ge", "2e", 0, 0.5, 0.5]], "relaxed_in": "r²SCAN", "starting_structure": "a calculated one from the Alexandria database"}, "ground_state": {"method": "r²SCAN", "program": "dft", "energy_above_hull_meV_per_atom": 107, "magnetic_order": "none"}, "notes_on_the_results": {"notes": ["The free electrons' plasma energy is 7.17 eV (7.4 across c and 6.8 along c). With the transitions between bands, the lowest plasmon lies at 13.95 eV, where the mean ε₁ rises through zero and ε₂, with the free electrons' part, is 0.29.", "The mean ε₂ of the transitions between bands is already over 1 at 0.3 eV, the lowest energy that is looked at, so no onset is given. A clear window, in which it stays under 1 just above the plasmon, is looked for only where the plasmon lies under 5 eV.", "At 633 nm, by axis, ε is −20 + 16i across c and −9.7 + 20i along c. Depending on the polarisation, it reflects 78% across c and 65% along c, a contrast of 13 points.", "The absorption of a small sphere of it in water has no strong, clear peak between 0.5 and 5 eV, but rises to 81 μm² per μm³ by 5 eV. The sphere's plasmon needs ε₁ near −3.5 and a small ε₂."]}, "run_times": {"this_property": ["r²SCAN single point with independent-particle optics (4 atoms, 640 k-points, 320-point k-mesh for the optics, 66 bands, k·p interpolation between the k-points): 38 s on 4 vCPUs (AMD EPYC)."]}}